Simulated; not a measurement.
{"film": "amorphous In–Ga–Zn oxide (In:Ga:Zn = 2:3:1)", "defect": "one N in place of an O", "series": "N atoms in place of O in amorphous In–Ga–Zn oxide (In:Ga:Zn = 2:3:1), from site to site", "method": "Plane-wave PAW DFT in our DFT code, at the one k-point (¼, ¼, ¼) and at the film's own fixed lattice. r²SCAN found the structures, with the middle of a smooth cutoff at 330 eV in the searches and then at 540 eV. HSE06, DD-PBE0 and HISS are single points at those structures, at 510 eV. DD-PBE0 has 1/ε∞ = 0.282 of exact exchange, by the film's calculated ε∞, and HISS is a double range-separated hybrid. An even number of electrons was relaxed without spin, and then tested for a lower magnetic state in r²SCAN, but not in the hybrids. \"HSE06, relaxed\" is no single point, but has each structure converged again in HSE06. At each charge DFT relaxed starting structures about the site. Where a first round of those gave a form of the wanted sort, with an even number of electrons, a learned potential proposed more. The lowest form of that sort was taken, which needn't be the lowest in the cell. Where hops were searched, it then settled, step by step, into any lower minimum that it reaches with its charge kept, either over less than 0.2 eV or, if that minimum is no hop away, by a way no higher than its lowest hop. The film wasn't annealed about it. At −1 it's the ion N³⁻ at the chosen O's site, or within 2.5 Å of it. At 0 that N has one hole, and at +1 it's bonded to a neighbouring O, wherever the two then lie. A lone N with two holes, or one that is bonded to several O, wasn't searched. A single hole counts as trapped if two atoms have at least 0.45 of its spin in r²SCAN, by Hirshfeld's moments. r²SCAN tends to spread a hole, and to distort the film too little about it. It may find none where a hybrid would, and the hybrids' single points may bind one too weakly. That, or a missed form, would make the correlation energy U too low. A formation energy has the Fermi level at the same method's conduction edge, counts N from ½N₂ and O from ½O₂ at rest, and has Kumagai and Oba's correction for a charge's images. A level (q/q′) is the Fermi level at which those charges' lowest forms tie. Unless they say otherwise, levels are counted from the same method's conduction edge in the perfect cell, with its atoms at rest, so a positive one is in the band. The valence edge is that cell's highest filled level, and a level under it means that the holes would rather be in the band. Two charges' forms may lie at different places, and what is calculated from both then includes the energy of that move. The edges are from a 2×2×2 mesh through Γ. Electrons that spread over more than a quarter of the atoms are the band's, and give no value. Atoms' charges and spins, lengths and harmonic wavenumbers are r²SCAN's, the last with all but the defect's own atoms held. A free energy adds the ideal gases, those atoms' modes and an O₂'s spin states, less the chosen O's three modes for each O of the film that those atoms include or replace, and no other change in the film's vibrations or edges. To see whether the glass itself had relaxed, each of r²SCAN's forms was undone and relaxed, which can miss a gain. A form one hop away wasn't, and may include one. It's the end of a hop that was recorded, and others may end lower. In, Ga and Zn count as bonded to O, F or N within 2.65, 2.35 and 2.5 Å, and to Cl within 0.35 more. Two anions are bonded within 2.1 Å, or 2.3 with Cl. A metal's count of O leaves out an added O₂. Its bond to O is broken or made if it passes that length by 0.15 Å on both sides. Coordinates are in Å from the middle of the defect's anions, or from the O that has most of a lone hole, as are a form's distances to the chosen site and to other forms. The film's change leaves out any atom that is added or taken out, with its bonds.", "film's_making": "The film is modelled by 8 cubic, periodic and stoichiometric cells of 174 atoms, with no surface and no hydrogen of their own. A learned potential cooled each from a melt, at 10 K/ps from 1,900 to 700 K, at no pressure. r²SCAN relaxed the cells to zero pressure, though a cube keeps a shear stress of about 1 GPa, and aged them: it put a vacancy (neutral, and +2) or a proton at each O, or a hydride beside each metal atom, relaxed, undid that and relaxed again, and kept any form that was over 0.04 eV lower with no O–O or metal–metal bond. A wider search can still find lower ones. A sputtered or ALD film isn't made so, and its structure may differ.", "known_errors": "At 30 sites of ten such defects in three compositions, r²SCAN's search was repeated with up to twice the starts and other random shakes. Of their 55 forms, 51 kept their energy within 0.05 eV. The other four differed by 0.3 to 0.5 eV (20 to 35% of r²SCAN's mean gap), two each way, so a search can miss a lower form. In cells four times as large, relaxed again in r²SCAN at the lower cutoff and with no new search, 55 formation energies moved by 0.13 eV, and 39 levels by 0.12 (root mean squares; both about 9% of that gap). Those of charged added O, of two holes and of two trapped electrons moved by up to 0.5. At the same structures, 16 r²SCAN levels differed in VASP by 0.04 eV, and 47 formation energies by 0.08 (root mean squares; 3 and 6% of that gap). From each method's conduction edge, 27 two-electron levels of added O, and of N, F or Cl in an O's place, lay on average 0.60 eV higher in r²SCAN than in the RPA with G₀W₀'s edge, and 0.42 higher in HSE06 (20 and 14% of G₀W₀'s gap). DD-PBE0's and HISS's differed from the RPA's by 2 and 4% of it (root mean squares).", "lab_check": "No energy or level of this defect in an amorphous film was compared with a measurement, so those and their trends with composition are unchecked. In crystals, the enthalpies of making Zn₃N₂, GaN and InN from their metals' oxides and N₂, with O₂ given off, were compared with measured ones, at 298 K and with r²SCAN's harmonic modes. HSE06's were 8% too low (0.39 eV for each N; a root mean square), which misses our bar of 0.2 eV, DD-PBE0's 8%, r²SCAN's 6% and HISS's 3%. HSE06's changes between metals were off by 22% of the measured changes, within our bar of 50%. In crystalline ZnO, the (0/−1) level's depth under the conduction edge was compared with a measured optical threshold. HSE06's was 45% too shallow (0.95 eV), which misses our bar of 0.3 eV, r²SCAN's 72%, DD-PBE0's 30% and HISS's 27%, though a threshold can overstate a level's depth. There HSE06 puts most of the neutral form's hole on N, as is observed. The level's change between oxides is unchecked. HSE06's gap of amorphous InGaZnO₄ is 21% under measured ones, and DD-PBE0's and HISS's are 8 to 9% over.", "cell": {"atoms": "In24 Ga36 Zn12 O102", "side_Å": 13.13, "film's_density_g/cm³": 5.81}, "site": "cell 6, site 72 (InGa2), an O that was chosen at random, apart from its cell's others", "that_O_in_the_perfect_film": {"its_metals_(and_how_many_O_each_has)": "Ga at 1.84 Å (4 O), Ga at 1.85 Å (4 O), In at 2.16 Å (6 O)", "Bader_charge_e": -1.31, "electron's_potential_energy_over_the_mean_at_O_eV": -0.36, "atoms_within_3.5_Å_of_it_xyz": "O 0.00 0.00 0.00; Ga -1.21 -0.96 1.01; Ga -0.35 0.70 -1.68; In 1.91 -0.85 0.55; O 0.31 -1.68 1.94; O -0.97 2.40 -1.35; O 1.14 0.63 -2.74; O -2.26 -2.04 -0.04; O 2.35 -1.32 -1.44; O -1.84 -0.07 -2.48; O -2.48 -0.27 2.17; O 3.26 0.84 0.24; Ga -3.06 -0.83 -1.26"}, "cell's_gap_eV": {"r²SCAN": 1.62, "HSE06": 2.73, "DD-PBE0": 3.75, "HISS": 3.71, "HSE06, relaxed": 2.79}, "calculated_static_permittivity_in_the_correction": 12.9, "charges": [{"charge": "+1", "starting_structures": "33, of which 1 shared their charge with a band, or had no bond to hold it", "it_is": "N bonded to an O", "bonds": ["O–N at 1.612 Å"], "its_anions": [{"atom": "O", "its_metals_(and_how_many_O_each_has)": "In at 2.08 Å (5 O)", "Bader_charge_e": -0.82}, {"atom": "N", "its_metals_(and_how_many_O_each_has)": "Ga at 1.86 Å (3 O), Ga at 1.87 Å (3 O), In at 2.20 Å (5 O)", "Bader_charge_e": -1.04}], "from_the_chosen_site_Å": 0.88, "film's_change": {"furthest_move": "O by 2.10 Å", "move_over_0.5_Å": "1 O", "bonds_broken": "1 In–O and 3 Ga–O", "bonds_made": "1 Ga–O"}, "atoms_within_3.5_Å_xyz": "O 0.22 -0.72 -0.30; N -0.22 0.72 0.30; In 1.70 -0.06 1.02; Ga -1.42 -0.21 1.39; Ga -0.52 1.40 -1.41; O 0.08 -0.90 2.43; O 1.11 1.23 -2.31; O -2.58 -1.27 0.41; O -2.06 0.68 -2.17; Ga -3.23 -0.05 -0.90; O 3.04 1.59 0.50", "its_own_atoms'_wavenumbers_cm⁻¹": [805, 690, 514, 428, 226, 174], "highest_filled_Kohn–Sham_level,_where_it's_over_the_valence_edge_and_lies_at_the_defect,_from_the_conduction_edge_eV": {"r²SCAN": -1.03, "HSE06": -2.03, "DD-PBE0": -3.04, "HISS": -2.94, "HSE06, relaxed": -1.84}, "formation_energy_eV": {"r²SCAN": 6.34, "HSE06": 6.47, "DD-PBE0": 6.96, "HISS": 7.17, "HSE06, relaxed": 6.48}, "of_which_the_images'_correction_in_r²SCAN_eV": 0.07, "to_add_for_a_free_energy_eV": {"against": "1 bar of N₂ and 0.2 bar of O₂", "100 °C": -0.09}}, {"charge": "0", "starting_structures": "7, of which 2 shared their charge with a band, or had no bond to hold it", "its_anions": [{"atom": "N", "its_metals_(and_how_many_O_each_has)": "Ga at 1.90 Å (3 O), Ga at 1.90 Å (3 O), In at 2.19 Å (5 O)", "Bader_charge_e": -1.13, "spin": 0.8}], "atoms_with_at_least_0.1_of_the_hole's_spin": [{"atom": "N", "its_metals_(and_how_many_O_each_has)": "Ga at 1.90 Å (3 O), Ga at 1.90 Å (3 O), In at 2.19 Å (5 O)", "Bader_charge_e": -1.13, "spin": 0.8, "is_the_defect's_own_atom": true}], "from_the_chosen_site_Å": 0.03, "film's_change": {"furthest_move": "Ga by 0.07 Å"}, "atoms_within_3.5_Å_xyz": "N 0.00 0.00 0.00; Ga -1.24 -0.96 1.07; Ga -0.36 0.70 -1.73; In 1.94 -0.84 0.58; O 0.28 -1.72 1.99; O -0.98 2.40 -1.36; O 2.35 -1.31 -1.43; O -2.26 -2.05 -0.01; O 1.14 0.62 -2.78; O -1.86 -0.08 -2.49; O -2.51 -0.29 2.22; Ga -3.05 -0.83 -1.24; O 3.29 0.85 0.26", "formation_energy_eV": {"r²SCAN": 4.57, "HSE06": 4.63, "DD-PBE0": 4.63, "HISS": 4.68, "HSE06, relaxed": 4.63}}, {"charge": "−1", "starting_structures": "23", "it_is": "a nitride ion", "its_anions": [{"atom": "N", "its_metals_(and_how_many_O_each_has)": "Ga at 1.83 Å (3 O), Ga at 1.84 Å (3 O), In at 2.09 Å (5 O)", "Bader_charge_e": -1.57}], "from_the_chosen_site_Å": 0.2, "film's_change": {"furthest_move": "Ga by 0.45 Å", "bonds_broken": "1 Ga–O", "bonds_made": "1 Ga–O"}, "atoms_within_3.5_Å_xyz": "N 0.00 0.00 0.00; Ga -1.22 -1.03 0.90; Ga -0.36 0.54 -1.72; In 1.81 -0.97 0.36; O 0.24 -1.88 1.92; O -1.02 2.31 -1.66; O 1.09 0.48 -2.89; O -1.86 -0.21 -2.57; O -2.33 -2.19 -0.08; O 2.40 -1.42 -1.61; O -2.54 -0.45 2.09; O 3.25 0.72 0.10; Ga -3.06 -0.99 -1.36; O 1.49 3.06 -0.82", "its_own_atoms'_wavenumbers_cm⁻¹": [809, 636, 304], "highest_filled_Kohn–Sham_level,_where_it's_over_the_valence_edge_and_lies_at_the_defect,_from_the_conduction_edge_eV": {"r²SCAN": -0.82, "HSE06": -1.69, "DD-PBE0": -2.67, "HISS": -2.48, "HSE06, relaxed": -1.71}, "formation_energy_eV": {"r²SCAN": 3.88, "HSE06": 3.71, "DD-PBE0": 3.31, "HISS": 3.51, "HSE06, relaxed": 3.67}, "of_which_the_images'_correction_in_r²SCAN_eV": 0.11, "to_add_for_a_free_energy_eV": {"against": "1 bar of N₂ and 0.2 bar of O₂", "100 °C": -0.05}}], "between_the_charges'_forms_in_r²SCAN_Å": {"+1 and 0": 0.9, "+1 and −1": 1.1, "0 and −1": 0.2}, "levels_from_the_conduction_edge_eV": {"(+1/−1)": {"r²SCAN": -1.23, "HSE06": -1.38, "DD-PBE0": -1.82, "HISS": -1.83, "HSE06, relaxed": -1.41}, "(+1/0)": {"r²SCAN": -1.77, "HSE06": -1.84, "DD-PBE0": -2.32, "HISS": -2.49, "HSE06, relaxed": -1.85}, "(0/−1)": {"r²SCAN": -0.68, "HSE06": -0.92, "DD-PBE0": -1.32, "HISS": -1.18, "HSE06, relaxed": -0.96}}, "those_levels_over_the_valence_edge_eV": {"(+1/−1)": {"r²SCAN": 0.39, "HSE06": 1.35, "DD-PBE0": 1.93, "HISS": 1.87, "HSE06, relaxed": 1.39}, "(+1/0)": {"r²SCAN": -0.15, "HSE06": 0.89, "DD-PBE0": 1.43, "HISS": 1.21, "HSE06, relaxed": 0.94}, "(0/−1)": {"r²SCAN": 0.93, "HSE06": 1.81, "DD-PBE0": 2.43, "HISS": 2.53, "HSE06, relaxed": 1.83}}, "correlation_energy_U,_the_second_electron's_level_less_the_first's_eV": {"r²SCAN": 1.08, "HSE06": 0.92, "DD-PBE0": 1.0, "HISS": 1.32, "HSE06, relaxed": 0.89}, "stablest_of_these_charges_at_the_conduction_edge,_before_any_hop": {"r²SCAN": "−1", "HSE06": "−1", "DD-PBE0": "−1", "HISS": "−1", "HSE06, relaxed": "−1"}, "those_methods_agree_on_it": true, "formation_energy_of_this_site's_bare_vacancy,_before_any_settling_elsewhere,_by_charge_eV": {"+2": {"r²SCAN": 4.37, "HSE06": 4.56, "DD-PBE0": 5.48, "HISS": 5.63, "HSE06, relaxed": 4.63}, "0": {"r²SCAN": 4.28, "HSE06": 4.13, "DD-PBE0": 4.22, "HISS": 4.62, "HSE06, relaxed": 4.13}}, "energy_of_filling_it_from_½N₂,_with_electrons_at_the_conduction_edge_eV": {"from charge 0 to −1": {"r²SCAN": -0.4, "HSE06": -0.42, "DD-PBE0": -0.91, "HISS": -1.11, "HSE06, relaxed": -0.46}, "from charge +2 to −1": {"r²SCAN": -0.49, "HSE06": -0.85, "DD-PBE0": -2.17, "HISS": -2.13, "HSE06, relaxed": -0.96}}, "notes": ["In r²SCAN the level (+1/0) is under the valence edge, so that charge's holes would rather be in the band."], "note_on_the_runs": "A run of rough relaxations has up to four, with the time of all and the steps of the longest.", "run_times": ["rough r²SCAN relaxations of a search, in our DFT code, 33 runs (174 atoms): 66 to 1,330 s each on 4 vCPUs (AMD EPYC, Intel Xeon).", "relaxations with a learned potential, and not DFT, 2 runs (174 atoms): 6 s each on one shared H100.", "r²SCAN relaxation and single point, in our DFT code, 5 runs (174 atoms): 164 to 522 s each on 8 vCPUs (AMD EPYC, Intel Xeon).", "single points in HSE06, DD-PBE0, HISS, with the search for lower states, in our DFT code, 4 runs (174 atoms): 44 to 97 s each on one H100.", "HSE06 relaxation and single point, in our DFT code, 4 runs (174 atoms): 25 to 48 s each on one H100.", "r²SCAN force constants by finite differences, in our DFT code, 3 runs (174 atoms): 220 to 919 s each on 8 vCPUs (AMD EPYC, Intel Xeon).", "the molecule N₂ in each method, with its modes, in our DFT code (2 atoms): 356 s on 8 vCPUs (Intel Xeon).", "the molecule O₂ in each method, in our DFT code (2 atoms): 42 s on one H200.", "single points in r²SCAN, HSE06, DD-PBE0, HISS, with the search for lower states, in our DFT code (174 atoms): 141 s on one H100.", "single points in HSE06, with the search for lower states, in our DFT code (174 atoms): 43 s on one H100."]}